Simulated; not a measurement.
{"formula": "MnAsO4", "space_group": "P2_1/c", "property": "phonon spectrum", "method": {"name": "harmonic phonons by finite displacements in r²SCAN+U", "program": "The DFT code for the forces and phonopy 4.13 for the interpolation, with our own scripts for the force constants and sums", "known_error": "In our tests of r²SCAN on magnetic insulators, mostly with a U, the highest optical frequency at Γ, without any longitudinal shift, was typically 1% from the measured one and at worst 35% (17 crystals), and the entropy, which lacks the spins' part, up to 22% too low (4)."}, "notes": ["The force constants are from frozen waves at 8 distinct wavevectors, on a superlattice that is at least 9 Å across.", "The LO–TO splitting is from Born charges and ε∞ found by perturbation theory with PBEsol+U, on the crystal as relaxed in PBEsol+U, with a U of 3.9 eV on Mn, so the longitudinal modes and the highest frequency are less sure than the rest.", "The optical frequencies at Γ are without the shift of the longitudinal modes.", "On a superlattice under 10 Å across the displacements may be off by 5% or more, since it has few of the long waves on which they rest.", "The sums over the modes are given whether or not the crystal survives to each temperature, and leave out anharmonicity, thermal expansion and the spins' part.", "An instability between the calculated wavevectors could be missed, as could a weak one to a uniform strain.", "The Debye temperature is that of a Debye spectrum with the same mean frequency, and can lie far from the usual one, which rests on the sound waves.", "The dispersion's lines are in the reciprocal axes of the conventional cell, and run from Γ up to the wave that doubles the primitive cell. A point with * is interpolated, which is least sure for the lowest branches, and can make a real mode imaginary. At ζ = 0 the longitudinal modes have their shift for that direction. On a superlattice under 10 Å across, a low mode with * can be off by half or more, as one was in our test of HfVGe.", "Wavevectors q are in the reciprocal axes of the conventional cell.", "The remaining notes are on the crystal's structure and ground state.", "In our tests on oxides, the gap in r²SCAN with a U missed measured ones by 0.5 eV on average, and was about as often too wide as too narrow.", "r²SCAN+U can choose the wrong magnetic order, or give one to a crystal that really has none."], "values": {"has_imaginary_modes": false, "highest_frequency_cm-1": 939, "optical_frequencies_at_gamma_cm-1": [57, 93, 107, 113, 126, 133, 136, 141, 149, 169, 170, 190, 205, 212, 212, 217, 226, 227, 235, 239, 247, 251, 252, 262, 278, 281, 284, 305, 315, 325, 334, 345, 346, 356, 369, 378, 381, 381, 395, 428, 433, 435, 438, 440, 447, 496, 496, 498, 511, 525, 547, 548, 599, 739, 745, 747, 763, 785, 786, 796, 828, 831, 834, 871, 882, 884, 890, 896, 913], "highest_longitudinal_frequency_at_gamma_cm-1": 939, "frequencies_at_zone_boundary_cm-1": {"q = (0, 1/2, 0)": [44, 44, 65, 65, 105, 105, 121, 121, 129, 129, 142, 142, 177, 177, 192, 192, 207, 207, 213, 213, 227, 227, 241, 241, 251, 251, 282, 282, 299, 299, 304, 304, 334, 334, 352, 352, 360, 360, 381, 381, 392, 392, 431, 431, 440, 440, 458, 458, 469, 469, 524, 524, 529, 529, 583, 583, 745, 745, 775, 775, 791, 791, 826, 826, 836, 836, 876, 876, 895, 895, 917, 917], "q = (0, 0, 1/2)": [69, 69, 73, 73, 103, 103, 120, 120, 128, 128, 143, 143, 168, 168, 181, 181, 199, 199, 224, 224, 234, 234, 244, 244, 266, 266, 271, 271, 290, 290, 310, 310, 328, 328, 349, 349, 354, 354, 375, 375, 401, 401, 427, 427, 432, 432, 448, 448, 479, 479, 516, 516, 564, 564, 585, 585, 738, 738, 765, 765, 786, 786, 801, 801, 857, 857, 876, 876, 894, 894, 910, 910], "q = (1/2, 1/2, 1/2)": [71, 71, 87, 87, 117, 117, 137, 137, 154, 154, 158, 158, 166, 166, 177, 177, 206, 206, 216, 216, 217, 217, 239, 239, 239, 239, 263, 263, 281, 281, 303, 303, 316, 316, 337, 337, 352, 352, 371, 371, 392, 392, 441, 441, 448, 448, 460, 460, 505, 505, 522, 522, 529, 529, 593, 593, 744, 744, 746, 746, 795, 795, 829, 829, 837, 837, 884, 884, 890, 890, 922, 922], "q = (1/2, 0, 0)": [73, 80, 100, 103, 105, 129, 138, 144, 148, 151, 153, 153, 159, 167, 173, 188, 193, 198, 209, 210, 215, 218, 223, 226, 252, 259, 260, 274, 283, 290, 292, 297, 319, 326, 327, 352, 355, 367, 371, 382, 389, 389, 407, 412, 450, 461, 465, 476, 482, 485, 505, 510, 557, 574, 582, 586, 732, 748, 750, 759, 802, 806, 808, 811, 843, 855, 869, 876, 894, 900, 911, 919], "q = (0, 1/2, 1/2)": [77, 77, 79, 79, 95, 95, 106, 106, 139, 139, 140, 140, 167, 167, 197, 197, 204, 204, 207, 207, 232, 232, 238, 238, 274, 274, 279, 279, 297, 297, 300, 300, 330, 330, 340, 340, 359, 359, 375, 375, 402, 402, 418, 418, 447, 447, 456, 456, 471, 471, 502, 502, 573, 573, 576, 576, 743, 743, 771, 771, 791, 791, 793, 793, 858, 858, 871, 871, 896, 896, 911, 911], "q = (1/2, 1/2, 0)": [82, 82, 102, 102, 108, 108, 126, 126, 138, 138, 160, 160, 170, 170, 183, 183, 210, 210, 212, 212, 223, 223, 232, 232, 239, 239, 268, 268, 282, 282, 290, 290, 310, 310, 351, 351, 354, 354, 385, 385, 395, 395, 412, 412, 449, 449, 466, 466, 483, 483, 514, 514, 566, 566, 584, 584, 740, 740, 753, 753, 805, 805, 809, 809, 850, 850, 871, 871, 902, 902, 910, 910], "q = (1/2, 0, 1/2)": [83, 83, 107, 107, 119, 119, 132, 132, 148, 148, 160, 160, 171, 171, 172, 172, 201, 201, 206, 206, 218, 218, 230, 230, 244, 244, 266, 266, 281, 281, 295, 295, 311, 311, 346, 346, 364, 364, 369, 369, 390, 390, 435, 435, 450, 450, 462, 462, 488, 488, 529, 529, 541, 541, 589, 589, 743, 743, 748, 748, 795, 795, 828, 828, 840, 840, 878, 878, 891, 891, 925, 925]}, "dispersion_cm-1": {"(ζ, 0, 0)": {"ζ = 0": [0, 0, 0, 57, 93, 113, 118, 126, 133, 136, 141, 149, 170, 171, 192, 205, 212, 212, 217, 226, 234, 235, 239, 247, 251, 252, 263, 278, 284, 295, 305, 315, 325, 334, 346, 351, 356, 378, 381, 381, 391, 395, 428, 433, 435, 438, 445, 447, 495, 496, 498, 511, 542, 547, 556, 599, 739, 745, 755, 763, 785, 786, 807, 828, 834, 870, 871, 882, 884, 896, 913, 919], "ζ = 1/4*": [50, 64, 72, 91, 112, 116, 119, 129, 130, 137, 145, 156, 168, 176, 188, 197, 198, 198, 219, 224, 227, 228, 231, 233, 251, 254, 273, 274, 281, 289, 302, 303, 307, 334, 337, 353, 363, 364, 371, 381, 386, 404, 410, 412, 445, 448, 460, 466, 490, 491, 505, 506, 552, 555, 569, 598, 734, 740, 751, 770, 789, 796, 816, 820, 841, 859, 870, 875, 885, 897, 916, 920], "ζ = 1/2": [73, 80, 100, 103, 105, 129, 138, 144, 148, 151, 153, 153, 159, 167, 173, 188, 193, 198, 209, 210, 215, 218, 223, 226, 252, 259, 260, 274, 283, 290, 292, 297, 319, 326, 327, 352, 355, 367, 371, 382, 389, 389, 407, 412, 450, 461, 465, 476, 482, 485, 505, 510, 557, 574, 582, 586, 732, 748, 750, 759, 802, 806, 808, 811, 843, 855, 869, 876, 894, 900, 911, 919]}, "(0, ζ, 0)": {"ζ = 0": [0, 0, 0, 57, 96, 107, 113, 127, 133, 136, 141, 149, 169, 170, 190, 205, 212, 217, 220, 226, 227, 235, 239, 247, 252, 255, 262, 278, 281, 293, 315, 318, 325, 333, 345, 356, 363, 369, 378, 381, 381, 395, 428, 433, 438, 440, 440, 447, 496, 497, 498, 525, 526, 547, 548, 600, 745, 747, 763, 785, 786, 796, 821, 831, 833, 834, 871, 884, 890, 896, 913, 913], "ζ = 1/4*": [25, 34, 53, 61, 89, 107, 112, 123, 133, 138, 147, 156, 156, 176, 195, 205, 205, 207, 222, 223, 224, 233, 234, 242, 246, 256, 280, 284, 285, 292, 311, 313, 328, 336, 346, 355, 363, 364, 377, 382, 386, 395, 429, 434, 437, 440, 446, 452, 477, 489, 514, 523, 526, 538, 565, 595, 745, 746, 767, 781, 788, 794, 823, 829, 834, 835, 873, 880, 893, 896, 915, 915], "ζ = 1/2": [44, 44, 65, 65, 105, 105, 121, 121, 129, 129, 142, 142, 177, 177, 192, 192, 207, 207, 213, 213, 227, 227, 241, 241, 251, 251, 282, 282, 299, 299, 304, 304, 334, 334, 352, 352, 360, 360, 381, 381, 392, 392, 431, 431, 440, 440, 458, 458, 469, 469, 524, 524, 529, 529, 583, 583, 745, 745, 775, 775, 791, 791, 826, 826, 836, 836, 876, 876, 895, 895, 917, 917]}, "(0, 0, ζ)": {"ζ = 0": [0, 0, 0, 57, 93, 113, 117, 126, 133, 136, 141, 150, 170, 170, 195, 205, 212, 212, 217, 226, 232, 235, 239, 247, 251, 252, 263, 278, 281, 284, 305, 315, 325, 334, 346, 346, 356, 376, 378, 381, 381, 395, 428, 433, 435, 438, 447, 460, 495, 496, 510, 511, 527, 547, 584, 599, 739, 745, 752, 763, 785, 786, 797, 828, 834, 871, 876, 882, 884, 896, 903, 913], "ζ = 1/4*": [35, 42, 65, 72, 95, 97, 117, 127, 137, 138, 144, 147, 160, 163, 191, 195, 206, 207, 222, 225, 234, 235, 244, 245, 251, 261, 271, 276, 280, 287, 304, 322, 323, 330, 345, 347, 358, 366, 373, 380, 388, 400, 427, 431, 436, 438, 439, 460, 480, 487, 510, 518, 544, 558, 583, 595, 739, 741, 759, 764, 784, 787, 797, 816, 844, 867, 876, 878, 890, 895, 907, 912], "ζ = 1/2": [69, 69, 73, 73, 103, 103, 120, 120, 128, 128, 143, 143, 168, 168, 181, 181, 199, 199, 224, 224, 234, 234, 244, 244, 266, 266, 271, 271, 290, 290, 310, 310, 328, 328, 349, 349, 354, 354, 375, 375, 401, 401, 427, 427, 432, 432, 448, 448, 479, 479, 516, 516, 564, 564, 585, 585, 738, 738, 765, 765, 786, 786, 801, 801, 857, 857, 876, 876, 894, 894, 910, 910]}}, "density_of_states": {"bin_width_cm-1": 50, "percent_of_modes": [0, 5, 9, 9, 11, 8, 7, 8, 5, 6, 4, 4, 0, 0, 3, 5, 5, 6, 3]}, "mean_frequency_cm-1": 415, "mean_frequency_by_element_cm-1": {"Mn": 267, "As": 327, "O": 473}, "debye_temperature_of_the_mean_frequency_K": 795, "widest_gap_cm-1": 132, "branch_groups": [{"branches": 56, "range_cm-1": [0, 600], "kinetic_energy_percent": {"O": 61, "Mn": 21, "As": 18}}, {"branches": 16, "range_cm-1": [732, 939], "kinetic_energy_percent": {"O": 87, "As": 12}}], "zero_point_energy_meV_per_atom": 77.1, "vibrational_free_energy_meV_per_atom": {"50 K": 77, "100 K": 76, "200 K": 68, "298 K": 53, "600 K": -27, "1000 K": -186}, "vibrational_entropy_J_per_K_mol_atoms": {"50 K": 1.0, "100 K": 4.2, "200 K": 11.4, "298 K": 17.7, "600 K": 31.9, "1000 K": 43.9}, "isochoric_heat_capacity_J_per_K_mol_atoms": {"50 K": 2.4, "100 K": 7.1, "200 K": 13.8, "298 K": 17.8, "600 K": 22.5, "1000 K": 24.0}, "isochoric_specific_heat_at_298_K_J_per_g_K": 0.549, "mean_on_site_force_constant_N_per_m": {"Mn": 318, "As": 741, "O": 274}, "rms_displacement_along_one_axis_at_298_K_Å": {"Mn": 0.083, "As": 0.068, "O": 0.091}, "rms_displacement_along_one_axis_at_0_K_Å": {"Mn": 0.042, "As": 0.035, "O": 0.058}, "rms_displacement_by_axis_at_298_K_Å": {"Mn": {"a": 0.088, "b": 0.079, "c": 0.069}, "As": {"a": 0.066, "b": 0.064, "c": 0.07}, "O": {"a": 0.092, "b": 0.093, "c": 0.088}}}, "structure": {"cell": {"a": 4.806, "b": 8.964, "c": 7.993, "beta": 122.96}, "sites": [["Mn", "2a", 0, 0, 0], ["Mn", "2d", 0.5, 0, 0.5], ["As", "4e", 0.1825, 0.18, 0.7186], ["O", "4e", 0.1438, 0.1303, 0.2273], ["O", "4e", 0.1734, 0.6238, 0.9871], ["O", "4e", 0.2458, 0.1225, 0.9367], ["O", "4e", 0.4871, 0.6209, 0.7858]], "relaxed_in": "r²SCAN+U (U = 1.7 eV on Mn)", "starting_structure": "a measured one from the Crystallography Open Database"}, "ground_state": {"method": "r²SCAN+U", "program": "dft", "energy_above_hull_meV_per_atom": 0, "magnetic_order": "ferromagnetic"}, "notes_on_the_results": {"notes": ["The zone's boundary is listed only where a wave doubles the cell. The softest mode there has 35% of its kinetic energy on As, 34% on O and 30% on Mn, and moves the atoms mostly along a.", "The forces are those of its calculated ferromagnetic order at 0 K."]}, "run_times": {"this_property": ["r²SCAN+U single point, 173 runs (spin-polarised): from 27 s (24 atoms, 96 k-points) to 97 s (48 atoms, 48 k-points) on 16 vCPUs (AMD EPYC), summing to 3.2 h.", "PBEsol+U single point, 4 runs (24 atoms, spin-polarised): from 15 s (24 k-points, light settings) to 31 s (36 k-points) on 4 vCPUs (AMD EPYC), summing to 94 s.", "PBEsol+U single point (24 atoms, 144 k-points, spin-polarised): 18 s on 16 vCPUs (AMD EPYC).", "PBEsol+U search for the lowest filling of the orbitals, 2 runs (24 atoms, 12 k-points, spin-polarised, light settings): 13 to 23 s each on 4 vCPUs (AMD EPYC).", "PBEsol+U relaxation (24 atoms, 36 k-points, spin-polarised, 7 steps): 22 s on 16 vCPUs (AMD EPYC).", "PBEsol+U single point with band energies, 3 runs (24 atoms, 144 k-points, spin-polarised): from 26 s (bands at 22 k-points) to 39 s (bands at 86 k-points) on 16 vCPUs (AMD EPYC), summing to 94 s.", "PBEsol+U DFPT permittivity and Born charges with their ground state (24 atoms, 84 k-points, further k-points of its own for the field's response, spin-polarised): 2.3 min on 16 vCPUs (AMD EPYC).", "phonopy, phonon spectrum and thermal properties from given force constants (24 atoms): 9 s on 4 vCPUs (Intel Xeon).", "phonopy, phonon density of states from given force constants (24 atoms): 5 s on 4 vCPUs (Intel Xeon).", "phonopy, phonon dispersion from given force constants (24 atoms): 2 s on 4 vCPUs (Intel Xeon).", "Together these used 52 vCPU-hours."]}}